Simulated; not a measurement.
{"formula": "Ti2VPt5", "space_group": "Ibam", "property": "magnetic ground state among collinear orders", "method": {"name": "r²SCAN", "program": "dft", "known_error": "On metals of V to Ni other than oxides and halides in our tests, it told rightly whether a magnet has a net moment or is an antiferromagnet in 82 of 96, made strong magnets' net moments 14% too large on average, and gave moments to 13 of 22 that have no magnetic order. Its competing phases and elements may have used any of our builds. Put on one zero, their energies agreed within 0.13 meV per atom in nine of ten, but about one magnetic run in fifty ended in another state."}, "notes": ["The moments are spins alone, and a site's is that within a sphere whose radius is about 0.4 of its atom's shortest bond.", "A label such as Pt1 counts that element's sites, in the structure's order.", "The values with spin–orbit coupling rest on a further run, with no atom moved and the spins started along c. All the others leave it out.", "Plain r²SCAN's moments in the antiferromagnetic metals that we tested were about right where the measured ones are large, but 1 to 2 μB too high where those are about 2 μB or less. Plain r²SCAN also gives moments, small or large, to many metals that have no magnetic order."], "caution": "Some of these results are doubtful; see the notes after them.", "structure": {"cell": {"a": 5.479, "b": 11.023, "c": 8.006}, "sites": [["Ti", "8j", 0.2196, 0.3603, 0], ["V", "4a", 0, 0, 0.25], ["Pt", "4b", 0.5, 0, 0.25], ["Pt", "8g", 0, 0.2461, 0.25], ["Pt", "8j", 0.216, 0.1066, 0]], "relaxed_in": "r²SCAN", "starting_structure": "a calculated one, made by putting other elements into a structure from the Materials Project or the Crystallography Open Database and relaxing it with the learned potential PET-OMat"}, "values": {"magnetic_order": "antiferromagnetic", "kind_of_order_is_decided_in_this_method": true, "net_moment_μB_per_formula_unit": 0.0, "site_moments_μB": {"Ti": [0.08, -0.08], "V": [1.49, -1.49], "Pt1": [0.05, -0.05], "Pt3": [0.05, -0.05]}, "with_spin_orbit": {"sizes_of_spin_moments_μB": {"V": 1.42}}, "without_it_on_the_same_k_points": {"sizes_of_spin_moments_μB": {"V": 1.48}}, "list_of_orders": [{"order": "the ground state's order (spins opposed in none of the V–V pairs at 4.01 Å, none at 5.48 Å and all at 6.15 Å)", "energy_meV_per_magnetic_atom": -22}, {"order": "spins opposed in all of the V–V pairs at 4.01 Å, none at 5.48 Å and all at 6.15 Å", "energy_meV_per_magnetic_atom": -19.0}, {"order": "spins opposed in half of the V–V pairs at 4.01 Å, none at 5.48 Å and half at 6.15 Å", "energy_meV_per_magnetic_atom": -11.8}, {"order": "spins opposed in all of the V–V pairs at 4.01 Å, none at 5.48 Å and none at 6.15 Å", "energy_meV_per_magnetic_atom": -7.3}, {"order": "parallel spins", "energy_meV_per_magnetic_atom": 0}]}, "ground_state": {"method": "r²SCAN", "program": "dft", "energy_above_hull_meV_per_atom": 27}, "notes_on_the_results": {"notes": ["By their coarse meshes of k-points, the list's energies can be several meV off.", "Spins are parallel out to 5.48 Å, and opposed in all of the V–V pairs at 6.15 Å and in none at 6.79 Å. The spins form alternating (010) layers, 5.5 Å apart.", "This is the lowest state found from nine collinear starts. The list's distances and energies, per V, are from rougher runs with fewer k-points, on the structure relaxed from parallel spins. With the two compared states relaxed and with the full k-points, this state lies 22 meV per V below parallel spins. The list leaves out further states, from +0.2 up."]}}